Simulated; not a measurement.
{"material": "amorphous SiO₂/largely crystalline HfO₂ with an oxide layer of 75% Pm and 25% Lu", "family": "dipole layers between amorphous silica and largely crystalline hafnia", "design": {"dopant": "Pm", "codopant": "Lu", "share": 25}, "added_cations_1e14_per_cm2": {"Lu": 1.81, "Pm": 5.44}, "method": "Learned potentials made this structure. NEP89 quenched the two films, and PET-MAD relaxed them, and then, with every mass set to 25 u, melted the middle of the stack at 5000 K, held it at 3200 K for 4.5 ps, cooled it to 1400 K in 9 ps and then to 100 K, and relaxed it. r²SCAN in our DFT code at 500 eV (PAW, Γ point, dipole correction) then relaxed it for up to 12 steps, towards 0.12 eV/Å. Atoms tagged 0 stayed where the potentials put them, and those tagged 2 moved as one body. The undoped stacks' and crystalline oxides' values were calculated beforehand in our DFT code, with the same PAW files. A threshold shift is the vacuum step of a blank, which is the same stack with a layer of HfO₂, less this stack's. The learned potential is poor for open 4f shells, so it melted La in place of Pm, and only the DFT relaxation tells the two apart. There Pm is trivalent, with its 4f electrons held in the core, so their levels are left out of the gap.", "check_against_measurements": "This method missed its check: for six elements, differences between mean shifts were 0.32 V off, where 0.25 was allowed and predicting no change gives 0.44. That supports a large change's direction, and not its size. The other quantities are unchecked. No measured shift was compared for Lu. No measured shift was compared for Pm.", "limits": "There is no silicon channel, gate metal or fixed charge, and the layer was put at the interface by hand. The potentials have no explicit long-range electrostatics. PET-MAD's energies favour large dipoles more than r²SCAN's do, so it probably exaggerates differences between layers. The slab's free faces can set its gap. The melt's height is fixed by an assumed volume for each oxide, which the added thickness mostly repeats.", "note": "This is one small glass. Its step scatters from glass to glass by 0.6 to 1.2 V, depending on the layer, so only the mean of many is a prediction. A state's shares are as our DFT code divides it among the atoms, and another division would give other shares.", "caution": "Some of these results are doubtful; see the notes after them.", "zero_of_the_shifts": "The blank only adds HfO₂ to HfO₂, which should shift nothing, yet its vacuum step lies 0.26 ± 0.05 V from that of the stack with no layer, for an unknown cause. So the zero of these shifts is unsure by about that much, and those from the blank were mostly more negative than the measured ones.", "threshold_shift_of_all_cells_V": {"mean": -0.465, "standard_error": 0.071, "cells": 128, "mean_from_the_stack_with_no_layer": -0.201}, "r2SCAN": {"vacuum_step_hafnia_less_silica_eV": 0.387, "slab_gap_eV": 3.292, "highest_filled_state_shares": {"O": 0.95, "Si": 0.0, "Hf": 0.05, "Pm": 0.0, "Lu": 0.0}, "lowest_empty_state_shares": {"O": 0.59, "Si": 0.19, "Hf": 0.07, "Pm": 0.13, "Lu": 0.01}, "threshold_shift_V": -1.946, "largest_force_left_eV_per_angstrom": 0.116, "dopants": {"Lu": {"effective_coordination_number": 4.67, "oxygen_bond_angstrom": 2.16, "share_of_its_oxygens_on_Si": 0.6, "share_of_its_oxygens_on_Hf": 0.4}, "Pm": {"effective_coordination_number": 5.67, "oxygen_bond_angstrom": 2.393, "share_of_its_oxygens_on_Si": 0.48, "share_of_its_oxygens_on_Hf": 0.68}}, "Si_O_Si_bridges": 41, "oxygens_on_one_Si": 14, "O_O_bonds": 0}, "structure_from_the_learned_potentials": {"cell_angstrom": [10.5, 10.5, 29.0], "elements": "O O Si O O O O Si Si O O Si O O O Si O O Si Si Si O O Si O O O Si O O Si Si O O O O O Si Si O O O Si Si O O Si O O Si O O O O O O O O O Si O Si Si O O O O Si Si O O Si O Hf O Hf O Hf Hf O O Hf Hf O O O O Hf O O O O O O O Hf O Hf O Hf O Hf O O Hf O O Hf O O O Hf O Hf O O O O O Hf O O O Hf O O O O Hf Hf O Hf Hf Hf O O O Hf O O O O O Hf Pm O Pm O O O O Pm O Lu O O Lu Pm O O Pm O O Pm", "tags": "01110100010100111001001000001100110001001010111011101010000110101111011111221112112122221122211211111212211122222222111112111212122112122221122211111111111111111111", "positions_angstrom": [[2.293, 9.936, 7.057], [7.366, 0.59, 10.153], [5.959, 7.596, 12.044], [3.01, 5.038, 10.879], [10.026, 10.475, 7.262], [1.293, 5.323, 13.766], [7.614, 9.796, 5.953], [3.198, 8.731, 6.462], [0.568, 2.601, 8.53], [1.922, 1.003, 11.272], [9.346, 1.275, 5.165], [3.475, 1.25, 10.889], [1.461, 1.271, 8.538], [9.196, 4.045, 5.297], [2.156, 10.09, 13.541], [6.564, 5.93, 9.638], [4.745, 6.536, 12.383], [6.15, 9.936, 8.109], [1.002, 10.329, 7.956], [6.087, 3.707, 13.477], [3.392, 6.002, 7.339], [3.493, 7.612, 7.615], [7.16, 4.641, 12.667], [0.441, 7.893, 5.662], [5.853, 1.203, 6.147], [0.282, 7.858, 7.304], [1.754, 5.787, 7.405], [6.083, 5.442, 6.604], [7.991, 5.285, 10.122], [4.517, 0.331, 9.974], [0.398, 6.431, 8.114], [9.341, 2.633, 6.086], [4.202, 1.033, 12.35], [3.622, 2.672, 10.093], [2.081, 8.043, 5.39], [0.166, 2.857, 6.988], [4.703, 9.292, 5.981], [2.988, 4.059, 9.563], [6.062, 10.117, 6.492], [10.09, 9.16, 5.081], [4.691, 3.901, 12.632], [6.029, 2.026, 8.608], [4.455, 5.111, 11.602], [9.2, 10.286, 5.857], [1.013, 9.382, 9.279], [1.422, 3.805, 9.179], [8.704, 1.64, 10.355], [9.614, 5.577, 7.518], [9.645, 0.555, 11.04], [3.333, 0.711, 13.741], [8.209, 2.861, 11.269], [6.267, 6.156, 8.047], [5.491, 4.974, 10.36], [4.55, 5.86, 6.138], [9.623, 2.372, 9.251], [10.116, 6.56, 5.15], [7.469, 5.895, 5.831], [5.995, 3.833, 6.608], [8.076, 2.392, 7.066], [5.943, 0.56, 9.266], [5.585, 9.13, 12.097], [9.087, 5.544, 5.942], [8.291, 4.459, 11.524], [3.85, 4.76, 8.308], [0.35, 8.744, 11.683], [2.643, 7.872, 11.084], [6.472, 7.36, 10.445], [1.28, 8.221, 10.393], [6.465, 2.39, 7.09], [9.671, 5.037, 12.113], [0.488, 6.878, 9.673], [10.196, 5.552, 13.598], [6.589, 4.54, 20.278], [8.101, 0.456, 19.737], [4.741, 0.534, 21.91], [8.233, 1.796, 23.488], [1.026, 7.5, 17.737], [10.171, 8.86, 17.947], [2.678, 3.422, 18.688], [6.479, 2.947, 23.917], [7.07, 2.76, 16.737], [8.45, 8.237, 14.666], [9.979, 4.382, 22.386], [3.295, 1.578, 19.408], [4.74, 5.784, 21.904], [9.986, 0.505, 23.863], [1.23, 0.539, 21.905], [4.735, 7.043, 23.486], [8.758, 9.836, 13.204], [9.426, 4.69, 14.736], [9.989, 8.197, 23.915], [8.236, 8.512, 22.102], [4.738, 8.511, 22.097], [9.718, 9.13, 15.976], [8.859, 7.63, 18.845], [4.734, 1.796, 23.488], [6.515, 9.699, 20.234], [4.758, 5.687, 19.671], [10.48, 1.528, 14.016], [6.773, 3.24, 18.683], [1.41, 10.039, 18.0], [1.231, 1.796, 23.487], [2.997, 7.992, 15.586], [1.23, 3.263, 22.096], [1.232, 7.047, 23.482], [7.553, 6.971, 15.952], [9.784, 4.739, 20.222], [10.062, 3.638, 18.532], [6.49, 0.506, 23.86], [4.733, 3.258, 22.094], [2.983, 5.754, 23.848], [9.986, 9.634, 22.389], [8.229, 5.789, 21.905], [2.982, 4.377, 22.383], [8.231, 3.262, 22.098], [1.225, 5.787, 21.902], [6.154, 1.434, 19.142], [1.196, 4.462, 17.763], [0.928, 2.389, 19.344], [0.478, 0.331, 12.572], [2.946, 9.675, 20.301], [2.983, 8.194, 23.914], [8.214, 4.795, 18.091], [4.677, 0.125, 19.707], [6.401, 6.887, 19.383], [6.484, 5.754, 23.862], [8.294, 10.202, 17.908], [6.483, 8.196, 23.919], [2.808, 8.307, 17.479], [6.489, 9.629, 22.391], [8.241, 0.538, 21.907], [1.463, 0.499, 19.757], [8.225, 6.032, 19.81], [6.482, 4.381, 22.388], [4.872, 4.069, 18.341], [9.981, 2.948, 23.915], [2.983, 0.505, 23.856], [8.235, 7.044, 23.49], [2.982, 2.946, 23.914], [3.102, 4.613, 20.253], [10.028, 10.079, 20.018], [1.236, 8.514, 22.092], [9.98, 5.755, 23.858], [2.986, 9.63, 22.389], [8.601, 8.824, 11.203], [5.872, 4.328, 14.943], [2.245, 7.601, 13.515], [7.338, 7.467, 12.896], [6.52, 2.161, 13.723], [2.877, 2.12, 14.316], [4.523, 9.657, 17.961], [8.794, 0.979, 15.745], [4.52, 0.17, 14.708], [6.24, 0.056, 13.476], [7.068, 9.696, 15.241], [8.556, 2.335, 19.308], [7.715, 4.843, 15.946], [6.578, 8.422, 17.67], [9.927, 2.632, 16.738], [9.994, 7.155, 13.779], [1.193, 3.38, 15.355], [3.916, 6.927, 18.386], [2.958, 2.795, 16.819], [4.86, 2.206, 16.01]]}, "structure_after_r2SCAN": {"cell_angstrom": [10.5, 10.5, 29.0], "elements": "O O Si O O O O Si Si O O Si O O O Si O O Si Si Si O O Si O O O Si O O Si Si O O O O O Si Si O O O Si Si O O Si O O Si O O O O O O O O O Si O Si Si O O O O Si Si O O Si O Hf O Hf O Hf Hf O O Hf Hf O O O O Hf O O O O O O O Hf O Hf O Hf O Hf O O Hf O O Hf O O O Hf O Hf O O O O O Hf O O O Hf O O O O Hf Hf O Hf Hf Hf O O O Hf O O O O O Hf Pm O Pm O O O O Pm O Lu O O Lu Pm O O Pm O O Pm", "tags": "01110100010100111001001000001100110001001010111011101010000110101111011111221112112122221122211211111212211122222222111112111212122112122221122211111111111111111111", "positions_angstrom": [[2.293, 9.936, 7.057], [7.392, 0.609, 10.12], [6.105, 7.655, 11.962], [3.041, 5.11, 10.833], [10.026, 10.475, 7.262], [1.399, 5.305, 13.733], [7.614, 9.796, 5.953], [3.198, 8.731, 6.462], [0.568, 2.601, 8.53], [1.922, 0.988, 11.256], [9.346, 1.275, 5.165], [3.471, 1.244, 10.902], [1.461, 1.271, 8.538], [9.196, 4.045, 5.297], [2.145, 10.112, 13.576], [6.647, 5.949, 9.614], [4.833, 6.674, 12.274], [6.15, 9.936, 8.109], [1.002, 10.329, 7.956], [6.13, 3.818, 13.383], [3.392, 6.002, 7.339], [3.493, 7.612, 7.615], [7.243, 4.724, 12.614], [0.441, 7.893, 5.662], [5.853, 1.203, 6.147], [0.282, 7.858, 7.304], [1.754, 5.787, 7.405], [6.083, 5.442, 6.604], [8.056, 5.251, 10.048], [4.505, 0.343, 9.949], [0.398, 6.431, 8.114], [9.341, 2.633, 6.086], [4.211, 0.95, 12.343], [3.633, 2.689, 10.136], [2.081, 8.043, 5.39], [0.166, 2.857, 6.988], [4.703, 9.292, 5.981], [2.997, 4.064, 9.578], [6.062, 10.117, 6.492], [10.09, 9.16, 5.081], [4.728, 4.028, 12.573], [6.029, 2.026, 8.608], [4.485, 5.236, 11.545], [9.2, 10.286, 5.857], [1.014, 9.37, 9.266], [1.437, 3.796, 9.176], [8.714, 1.685, 10.339], [9.614, 5.577, 7.518], [9.67, 0.614, 11.004], [3.3, 0.774, 13.749], [8.219, 2.889, 11.26], [6.267, 6.156, 8.047], [5.534, 5.047, 10.325], [4.55, 5.86, 6.138], [9.613, 2.418, 9.226], [10.116, 6.56, 5.15], [7.469, 5.895, 5.831], [5.995, 3.833, 6.608], [8.076, 2.392, 7.066], [5.937, 0.563, 9.269], [5.904, 9.236, 11.955], [9.087, 5.544, 5.942], [8.374, 4.492, 11.479], [3.85, 4.76, 8.308], [0.215, 8.77, 11.638], [2.534, 7.891, 11.186], [6.633, 7.403, 10.371], [1.199, 8.226, 10.423], [6.465, 2.39, 7.09], [9.776, 5.036, 12.042], [0.479, 6.87, 9.663], [10.309, 5.524, 13.538], [6.712, 4.438, 20.081], [8.25, 0.378, 19.588], [4.891, 0.441, 21.725], [8.383, 1.703, 23.304], [1.116, 7.426, 17.43], [10.318, 8.8, 17.767], [2.781, 3.291, 18.508], [6.629, 2.854, 23.732], [7.141, 2.65, 16.54], [8.52, 8.253, 14.584], [10.129, 4.288, 22.201], [3.438, 1.452, 19.21], [4.89, 5.69, 21.719], [10.136, 0.412, 23.678], [1.38, 0.446, 21.72], [4.885, 6.95, 23.301], [8.792, 9.941, 13.192], [9.535, 4.637, 14.648], [10.138, 8.103, 23.731], [8.386, 8.419, 21.917], [4.888, 8.417, 21.912], [9.845, 9.179, 15.793], [8.986, 7.573, 18.672], [4.884, 1.703, 23.304], [6.683, 9.578, 20.026], [4.874, 5.566, 19.47], [10.473, 1.565, 13.987], [6.897, 3.121, 18.514], [1.58, 9.918, 17.846], [1.38, 1.703, 23.302], [3.18, 7.914, 15.413], [1.38, 3.17, 21.911], [1.382, 6.954, 23.297], [7.696, 6.968, 15.872], [9.915, 4.685, 20.041], [10.192, 3.546, 18.402], [6.64, 0.412, 23.675], [4.883, 3.164, 21.909], [3.132, 5.661, 23.663], [10.136, 9.54, 22.204], [8.379, 5.696, 21.72], [3.131, 4.284, 22.198], [8.38, 3.169, 21.913], [1.374, 5.694, 21.717], [6.298, 1.34, 19.036], [1.299, 4.365, 17.581], [1.058, 2.286, 19.187], [0.462, 0.342, 12.59], [3.092, 9.57, 20.128], [3.133, 8.101, 23.729], [8.342, 4.696, 17.929], [4.823, 0.005, 19.532], [6.513, 6.756, 19.102], [6.634, 5.661, 23.677], [8.438, 10.156, 17.735], [6.633, 8.102, 23.734], [2.95, 8.199, 17.307], [6.639, 9.536, 22.206], [8.391, 0.445, 21.722], [1.619, 0.398, 19.596], [8.341, 5.959, 19.629], [6.632, 4.288, 22.203], [4.999, 3.939, 18.077], [10.131, 2.854, 23.731], [3.133, 0.411, 23.671], [8.385, 6.95, 23.305], [3.132, 2.852, 23.729], [3.267, 4.46, 20.072], [10.174, 9.986, 19.828], [1.385, 8.42, 21.907], [10.13, 5.662, 23.673], [3.136, 9.536, 22.204], [8.506, 9.063, 11.189], [5.922, 4.449, 14.852], [2.087, 7.627, 13.543], [7.478, 7.485, 12.811], [6.479, 2.254, 13.622], [2.825, 2.239, 14.104], [4.716, 9.446, 17.841], [8.857, 0.929, 15.678], [4.508, 0.356, 14.761], [6.215, 0.124, 13.517], [7.107, 9.658, 15.193], [8.682, 2.252, 19.154], [7.833, 4.835, 15.846], [6.796, 8.418, 17.586], [10.006, 2.542, 16.621], [10.116, 7.129, 13.76], [1.206, 3.342, 15.295], [3.91, 6.752, 18.253], [2.964, 2.635, 16.652], [4.919, 2.473, 15.809]]}, "notes_on_the_results": {"known_limit": "Where our DFT code holds a lanthanide's 4f shell in the core, it uses pslibrary's PAW files with an added f projector. That projector was set by agreement with VASP, so a repeat in VASP isn't wholly independent. "}, "run_times": ["melt and quench of 2 cells with the learned potential PET-MAD, 64 runs (164 atoms): 3,929 to 6,379 s each on 4 vCPUs (AMD EPYC).", "r²SCAN relaxation in our DFT code, 128 runs (164 atoms): 197 to 1,053 s each on 16 vCPUs (AMD EPYC, Intel Xeon).", "HSE06 single point in our DFT code, 4 runs (164 atoms): 778 to 956 s each on 16 vCPUs (AMD EPYC, Intel Xeon)."]}